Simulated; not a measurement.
{"material": "Pm-3m HfRu(110) on Pnnm Pd₂B(010)", "family": "joints between two conductors", "design": {"substrate": "Pd2B", "film": "HfRu", "fit": 1}, "method": "One abrupt interface between two stoichiometric slabs in vacuum, at 0 K, with the film strained to the substrate. Indices are on the axes of each space group's standard setting. Each crystal was relaxed beforehand in r²SCAN+rVV10 in VASP. The learned potential PET-MAD ranked its faces and endings, and with D3 chose the arrangement, and but for magnetic metals and some other magnets set the film's thinning and inner displacements and each slab's far face, which DFT holds as they are. r²SCAN+rVV10 in our DFT code (PAW, 480 eV, dipole correction) relaxed up to 6 Å on each side of the interface, and the same atoms of each slab alone, for up to three pairs of endings. The values are those of the pair with the highest work of separation less the cost of its two cuts, which is the potential's less what the bare slabs gain in DFT.", "check_against_measurements": {"summary": "The works were compared with published values for 30 pairs. The 6 pairs of solid elements, whose values rest on estimated surface energies, were 0.27 J/m² off (root mean square), but the 24 of a metal on a carbide, nitride or boride, mostly measured as liquid drops and then raised by 28% (the median by which the solid metals' calculated surface energies exceed their liquids' measured surface tensions), were 1.3 J/m² too high on average, and their differences hardly beat predicting none (1.15 against 1.26 J/m²). The work functions of 41 faces, nearly all of elements, were 0.31 eV off, and 0.11 eV too low on average. Works between other compounds, and the distance, are unchecked. About a fifth of the library was added after this comparison: most of its magnets, ordered alloys and semimetals, every crystal of over 24 atoms, and those with Pr, Nd or a noble gas.", "properties": {"work of separation": {"bar": "missed, with an error in a change of 1.18 J/m², against a bar of 0.45 and 1.44 for predicting no change", "least_change_taken_as_resolved": "1.45 J/m²"}, "contact potential": {"bar": "missed, with an error in a change of 0.41 eV, against a bar of 0.30 and 0.82 for predicting no change", "least_change_taken_as_resolved": "0.45 eV"}}}, "warnings": ["Nothing tests how far the two crystals would react in time, or whether this interface could be grown. Other faces, endings or oxygen contents can give very different values."], "substrate": {"formula": "Pd2B", "space_group": "Pnnm", "lattice_lengths_A": [4.702, 5.133, 3.137], "face": "(010)", "cells_in_the_ending": 1, "outer_planes_before_relaxing": "Pd, B at 0.8 Å, Pd at 1.6 Å, Pd at 2.6 Å", "on_the_relaxed_bare_face": "each element's outermost atom lies at a depth of 0.0 Å for Pd and 0.6 Å for B", "bare_work_function_eV": 4.59}, "film": {"formula": "HfRu", "space_group": "Pm-3m", "lattice_lengths_A": [3.219, 3.219, 3.219], "face": "(110)", "cells_in_the_ending": 1, "outer_planes_before_relaxing": "HfRu, HfRu at 2.3 Å", "on_the_relaxed_bare_face": "each element's outermost atom lies at a depth of 0.0 Å for Hf and 0.2 Å for Ru", "note": "The lattice lengths are the unstrained crystal's, and the bare levels the strained film's.", "bare_work_function_eV": 4.46}, "fit": "1 cell of HfRu(110) on 1 of Pd₂B(010), with [001] along [001], in 14.7 Å² and 27 atoms; the film is strained by +3.3% and −2.6% in the plane and −0.7% along its normal", "values": {"work_of_separation_J_per_m2": 3.99, "shortest_distance_across_A": 2.28, "contact_potential_eV": -0.14}, "standard_errors": {}, "definitions": {"work_of_separation_J_per_m2": "The energy to part the interface into two relaxed slabs, with the film still strained.", "shortest_distance_across_A": "The shortest distance between an atom of the substrate and one of the film.", "contact_potential_eV": "The film's work function less the substrate's, on the bare faces that join."}, "search": ["the learned potential PET-MAD, with D3's dispersion, relaxed 32 placings, and has a work of separation of 4.36 J/m² for this one", "Pd₂B ends, before relaxing and in one cell of its face, in Pd, B at 0.8 Å, Pd at 1.6 Å, Pd at 2.6 Å", "HfRu ends, before relaxing and in one cell of its face, in HfRu, HfRu at 2.3 Å"], "other_endings": [], "bonding": "shortest distance across 2.28 Å (Ru–B, the film's atom first); contacts within 1.17 times their covalent radii and 0.7 Å of both atoms' shortest: Ru–B 6.8 per nm² at 2.28 Å, Ru–Pd 13.6 per nm² at 2.71 Å, Hf–B 13.6 per nm² at 2.74 Å, Hf–Pd 20.3 per nm² at 2.75–3.32 Å", "structure": {"cell_A": [[3.137, 0.0, 0.0], [0.0, 4.702, 0.0], [0.0, 0.0, 38.4]], "symbols": "Pd B Pd Pd B Pd Pd B Pd Pd B Pd Pd B Pd Hf Ru Hf Ru Hf Ru Hf Ru Hf Ru Hf Ru", "substrate_atoms": 15, "positions_from_the_learned_potential_A": [[1.57, 3.56, 6.91], [3.14, 0.02, 7.53], [1.57, 1.19, 8.29], [3.14, 3.53, 9.35], [1.57, 2.34, 10.1], [3.13, 1.19, 10.9], [1.57, 3.54, 11.87], [0.0, 0.0, 12.67], [1.57, 1.17, 13.42], [0.0, 3.51, 14.41], [1.57, 2.34, 15.22], [3.14, 1.17, 15.88], [1.57, 3.62, 16.95], [3.14, 4.59, 18.21], [1.57, 1.3, 18.12], [1.57, 0.99, 31.49], [0.0, 3.33, 31.29], [1.57, 3.34, 29.24], [3.13, 0.99, 29.2], [1.56, 0.99, 26.92], [3.13, 3.34, 26.92], [1.56, 3.34, 24.66], [3.13, 0.99, 24.68], [1.57, 0.97, 22.4], [3.13, 3.33, 22.38], [1.57, 3.34, 19.97], [3.14, 0.9, 20.27]], "relaxed_positions_A": [[1.57, 3.56, 6.91], [3.14, 0.02, 7.53], [1.57, 1.19, 8.29], [3.14, 3.53, 9.35], [1.57, 2.34, 10.1], [3.13, 1.19, 10.9], [1.57, 3.54, 11.87], [0.0, 0.0, 12.67], [1.57, 1.15, 13.45], [-0.0, 3.5, 14.41], [1.57, 2.34, 15.24], [3.14, 1.16, 15.9], [1.57, 3.65, 16.95], [3.14, 4.62, 18.22], [1.57, 1.32, 18.13], [1.57, 0.94, 31.5], [0.0, 3.28, 31.31], [1.57, 3.29, 29.25], [3.14, 0.94, 29.22], [1.57, 0.94, 26.94], [3.14, 3.29, 26.94], [1.57, 3.29, 24.67], [3.14, 0.94, 24.7], [1.57, 0.94, 22.43], [3.14, 3.28, 22.41], [1.57, 3.3, 20.04], [3.14, 0.86, 20.29]], "largest_force_eV_per_A": 0.012}, "run_times": ["structure search with the learned potential PET-MAD and D3 (27 atoms): 86 s on 16 vCPUs (AMD EPYC).", "r²SCAN+rVV10 relaxation of a slab in our DFT code, 3 runs (12 to 27 atoms): 37 to 91 s each on 16 vCPUs (AMD EPYC).", "r²SCAN+rVV10 single point of a slab in our DFT code, 3 runs (12 to 27 atoms): 10 to 74 s each on 16 vCPUs (AMD EPYC, Intel Xeon)."]}